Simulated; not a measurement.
{"formula": "HgTe", "space_group": "F-43m", "property": "dilute substitutional solute", "of": {"solute": "Zr"}, "method": {"name": "r²SCAN+rVV10 supercell, relaxed in a fixed cell and corrected for its strain", "program": "dft", "known_error": "In pure non-magnetic metals, plain r²SCAN missed 22 measured heats of solution by 0.13 eV on average and up to 0.5, 32 changes of volume by 0.6 Å³ and up to 3.8, with transition metals' the worst, and 18 bindings with a vacancy by 0.07 eV and up to 0.2, and all three heats at saturation were 0.3 to 0.7 eV too high; no compound was checked."}, "notes": ["One atom of Zr took the place of one of Hg or Te in a supercell of 54 atoms that repeats every 13.8 Å, and the atoms were relaxed in the fixed cell. Each of two unlike sites was calculated.", "No site between the atoms was calculated. Each relaxation kept its starting symmetry, so a lower form with less would have been missed. Zero-point motion and the entropy of vibrations are left out.", "The values leave out spin–orbit coupling."], "caution": "Some of these results are doubtful; see the notes after them.", "structure": {"cell": {"a": 6.526}, "sites": [["Hg", "4a", 0, 0, 0], ["Te", "4c", 0.25, 0.25, 0.25]], "relaxed_in": "r²SCAN+rVV10", "starting_structure": "a measured one from the Crystallography Open Database"}, "values": {"heat_of_solution_from_its_element_eV": null, "heat_of_solution_at_saturation_eV": null, "change_of_volume_Å3_per_solute_atom": null}, "ground_state": {"method": "r²SCAN+rVV10", "program": "dft", "energy_above_hull_meV_per_atom": 0, "magnetic_order": "none"}, "notes_on_the_results": {"notes": ["With the Zr on Hg, a check fails. The electrons or holes that it frees crowd the bands of so small a supercell, which can make its energy far too high. So the numbers below are only as calculated, and none counts as a value.", "Its heat of solution on Hg is −0.50 eV, counted from ω-Zr (space group P6/mmm, lower in r²SCAN+rVV10 than its usual form), so dissolving it gives off heat. That is for the growth of the host that favours the solute most, with a chemical potential, counted from the element at 0 K, of −0.32 eV for Hg, in equilibrium with elemental Te. It would be 3.47 eV on Te, in the growth that favours each. At saturation the heat on Hg is 2.35 eV, with chemical potentials, counted from the elements at 0 K, of −2.53 eV for Zr and 0.00 eV for Hg, in equilibrium with elemental Hg and solid ZrTe₂ from the Materials Project. The higher that is, the less dissolves.", "Relaxing moves the nearest atoms: 4 Te by 0.02 Å inwards on average. By the cell's stress and the host's bulk modulus, each atom of Zr would swell the crystal by 13.3 Å³, or 38% of a mean atom's volume. The Zr has a moment of 0.61 μB. A real solute's may fluctuate or be screened, which this calculation can't show, and its size and heat depend on it.", "Only the neutral solute was calculated. The host's bands only touch or overlap slightly, so the real crystal may have a gap, and a charged solute may then cost less.", "The remaining notes are on the crystal's structure and ground state.", "The ground state's bands, in r²SCAN+rVV10, touch or overlap only slightly, and that functional can close a real gap."]}, "run_times": {"this_property": ["Choice of a supercell: 4 s on 16 vCPUs (AMD EPYC).", "r²SCAN+rVV10 single point, 3 runs (2 atoms, 15×15×15 k-mesh): 7 to 9 s each on 4 vCPUs (AMD EPYC), summing to 23 s.", "r²SCAN+rVV10 single point, 4 runs (54 atoms, spin-polarised): from 38 s (2×2×2 k-mesh) to 3.5 min (5×5×5 k-mesh) on 16 vCPUs (AMD EPYC), summing to 8.0 min.", "r²SCAN+rVV10 relaxation in a fixed cell, 6 runs (54 atoms, 2×2×2 k-mesh): from 26 s (3 steps) to 58 s (spin-polarised, 4 steps) on 16 vCPUs (AMD EPYC), summing to 3.9 min.", "Together these used 3.2 vCPU-hours.", "Its runs, timed or not, include those on the perfect crystal, but not any shared ones behind its elements' energies and its competing phases."]}}